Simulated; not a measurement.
{"formula": "Ba2PdO3", "space_group": "Immm", "property": "infrared spectrum", "method": {"name": "r²SCAN, from the harmonic vibrations at Γ and the Born charges", "program": "dft", "known_error": "In our tests of r²SCAN on 200 measured infrared and Raman lines of 41 crystals, half of the frequencies were within 1.6% and nine in ten within 7%, soft ones worst, but no intensity was compared with a measurement."}, "notes": ["By symmetry, the optical modes are 2Ag + 2B2g + 2B3g, seen in Raman spectra alone; and 3B1u + 3B2u + 3B3u, seen in infrared spectra alone.", "The lines are at their harmonic, transverse frequencies. Stability away from Γ wasn't calculated. Intensities are areas, averaged over directions and for a mole of the formula as it's written. A relative one has the largest as 100, and is null where symmetry forbids the line. Brackets give the direction of the field that is absorbed. Only the main shares of the kinetic energy are given. A line with no motion named may still stretch bonds."], "caution": "Some of these results are doubtful; see the notes after them.", "values": {"infrared_active_lines": 9, "strongest_line_cm-1": null}, "structure": {"cell": {"a": 3.847, "b": 4.102, "c": 13.313}, "sites": [["Ba", "4i", 0, 0, 0.3546], ["Pd", "2a", 0, 0, 0], ["O", "2d", 0.5, 0, 0.5], ["O", "4i", 0, 0, 0.1546]], "relaxed_in": "r²SCAN", "starting_structure": "a measured one from the Crystallography Open Database"}, "ground_state": {"method": "r²SCAN", "program": "dft", "energy_above_hull_meV_per_atom": 0, "magnetic_order": "none"}, "notes_on_the_results": {"notes": ["In r²SCAN the gap is only 0.29 eV, under the 0.3 eV that we ask of an infrared spectrum. So the spectrum's numbers are only as calculated, and none but the number of lines counts as a value.", "The second strongest line, at 422 cm⁻¹, is 92% as strong as the strongest, so a small error could make them change places.", "The Born charges, as means over directions and each element's atoms, are 2.84 for Ba, 1.58 for Pd and −2.42 for O.", "The polar mode at 9 cm⁻¹ is so soft that a small error in the forces would move it far.", "The lowest vibration at Γ, at 9 cm⁻¹, is too near zero to tell whether the crystal would distort.", "The remaining notes are on the crystal's structure and ground state.", "In r²SCAN, a gap as narrow as this crystal's is often half the real one, or less."]}, "run_times": {"this_property": ["r²SCAN DFPT Γ-point phonons, permittivity and Born charges with their ground state (6 atoms, 240 k-points, 960-point k-mesh for the density and further k-points of its own for the field's response): 62 s on 16 vCPUs (AMD EPYC).", "r²SCAN DFPT Γ-point phonons with their ground state (6 atoms, 972 k-points): 47 s on 16 vCPUs (AMD EPYC).", "Together these used 29 vCPU-minutes."]}}